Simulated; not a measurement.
{"material": "A free film of antipolar orthorhombic (Pbca) Hf0.5Zr0.5O2 with (100) faces, 2 layers of cations thick, at its crystal's own lattice, bare", "series": ["A free film of Hf0.5Zr0.5O2 with faces that come from the fluorite cube's {100}, 2 layers of cations thick, at its crystal's own lattice, bare. What changes is the phase and its face.", "A free film of antipolar orthorhombic (Pbca) Hf0.5Zr0.5O2 with (100) faces, at its crystal's own lattice, bare. What changes is the thickness.", "A free film of a compound in the phase antipolar orthorhombic (Pbca) with (100) faces, 2 layers of cations thick, at its crystal's own lattice, bare. What changes is the compound."], "method": "Plane-wave PAW DFT in VASP 6.6.1, with static nuclei and a 600 eV cutoff, on a neutral periodic film of Zr2Hf2O8 with 14 Å of vacuum and a dipole correction. It was cut from the crystal's r²SCAN+rVV10 structure (indexed on a cell of 10.023, 5.238 and 5.063 Å at 90.0°, 90.0° and 90.0°), with a face of 5.063 × 5.238 Å at 90.0°. Hf and Zr fill alternate planes, which cross the film. Energies are on a 2×2 k-mesh that is shifted off Γ. Levels are on a 2×2 one with Γ, which can miss a band's edge, and so are HSE06's energies, as differences from r²SCAN+rVV10's. One-shot HSE06 is HSE06's energy and levels on r²SCAN+rVV10's orbitals, without self-consistency. There is no vibrational energy, substrate or electrode. The learned potential PET-MAD, with an electrostatic term of ours, relaxed 162 arrangements of a face on 1 cut between the layers of cations, with the inside held, and then 18 whole films. It also relaxed 11 starts made from the forms that like films take at another thickness or strain, in a smaller cell or in a like compound, or from its own with Hf and Zr exchanged. With steps from PET-MAD, r²SCAN+rVV10 relaxed 3 structures, and this is the lowest that keeps the phase. The others ended +0.09 and -1.36 eV from it. No larger cell was searched, and no other phase unless this film or a like one fell into it. Every atom was free, with no symmetry. The other functionals' values are single points on that structure and on its crystal's. By our own marks, a film keeps its phase if at most a twentieth of its middle layers' bonds break, as few are new, and as vectors they lie within 0.35 Å of the crystal's on average. A bond that moves by over 1.2 Å counts as broken.", "known_errors": ["r²SCAN+rVV10's bare surface energies, as means over Wulff shapes, against 17 measured on oxides, nearly all by calorimetry on powders: 28% off on average (our mark is 25%), and 7 are too large in size; the changes between them are 79% off (mark 50%), and 37 of 49 go the right way. This missed our marks. The measurements disagree too: monoclinic ZrO2 has 3.45 J/m² by its heat of solution (Radha et al., 2009), and 1.93 by that of adsorbing water (Drazin and Castro, 2015).", "r²SCAN+rVV10's shifts of the outer atoms, against 18 from diffraction on TiO2, Al2O3, MgO and ZnO: 64% off on average (our mark is 40%), and 12 are too large in size; 16 of 18 have the right sign. This missed our marks.", "The crystals' ionisation energies in HSE06, one-shot or self-consistent, against 9 from photoemission on oxides and GaN: 7% off on average (our mark is 10%), and 3 are too large in size; the changes between them are 71% off (mark 50%), and 24 of 27 go the right way. This missed our marks.", "A search with twice the effort, from another seed, found a lower form, by over 0.02 J/m², in 0 of 40 bare films that keep their phase. The largest gain was 0.00 J/m², or 0% of their mean surface energy.", "The records give the forms so found, but a film with no such start may have missed as much.", "In PBEsol, Quantum ESPRESSO's energies for each area differ from VASP's by 1.1% on average, in 82 of our bare films.", "On average over the 306 of our bare Hf0.5Zr0.5O2 films that had both, one-shot HSE06 differs from self-consistent HSE06 by 0.2% in the energy for each area, +0.05 eV (+0.6%) in the ionisation energy and +0.13 eV (+2.4%) in the gap."], "doubts": ["Some of these results are doubtful; see the notes after them."], "thickness_at_the_crystal's_density_nm": 0.5, "r²SCAN+rVV10_phase": "Of the 16 bonds that its middle has as cut, it has broken 0, and it has made 0 new. As vectors they lie 0.29 Å from the crystal's. The coordination there is 5.3. So it keeps its phase. It is only metastable, as another film that was found lies 1.36 eV a cell (340 meV per cation) lower in r²SCAN+rVV10, at the same lattice. Of the 16 bonds that that one's middle has as cut, it has broken 6, and it has made 0 new. As vectors they lie 0.81 Å from the crystal's. The coordination there is 4.7. So it has left its phase, as it was cut.", "energies": {"about": "The film's energy over that of its crystal, for the area of its two faces, so it's their mean.", "surface_energy_J_per_m2": {"r²SCAN+rVV10": 2.057, "r²SCAN": 1.827, "PBEsol": 1.669, "LDA": 1.884, "one-shot HSE06": 1.678, "HSE06": 1.673, "spread_as_percent_of_the_main_value": 19}, "the_compound's_usual_phase": "monoclinic (P2₁/c)", "the_film's_energy_over_that_phase's_crystal_meV_per_cation": {"r²SCAN+rVV10": 1724.7, "r²SCAN": 1553.1, "PBEsol": 1422.6, "LDA": 1586.5, "one-shot HSE06": 1443.8, "HSE06": 1440.6}, "its_own_crystal's_part_of_that_meV_per_cation": {"r²SCAN+rVV10": 21.6, "r²SCAN": 40.9, "PBEsol": 40.9, "LDA": 26.8, "one-shot HSE06": 54.8, "HSE06": 55.4}}, "r²SCAN+rVV10_stress": {"about": "The film's stress beyond its crystal's, as the mean of its two faces. It's positive where a face would shrink, and x is along the cell's first axis.", "surface_stress_N_per_m": {"xx": -3.77, "yy": -0.19, "xy": 0.0}}, "levels_eV": {"the_top's_vacuum_over_the_bottom's": {"r²SCAN+rVV10": 0.0, "r²SCAN": 0.0, "PBEsol": 0.0, "LDA": 0.0, "HSE06": 0.0}, "about_the_edges": "Against the vacuum beside each face. The film's own edges are its last filled and first empty levels, wherever in the film they lie. The crystal's edges are those of the bulk, placed by the mean potential at the middle layers' cations, so they leave out surface states and confinement.", "the_film's_own_edges": {"r²SCAN+rVV10": {"top": {"ionisation_energy": 7.49, "electron_affinity": 3.22}, "bottom": {"ionisation_energy": 7.49, "electron_affinity": 3.22}, "gap": 4.27}, "one-shot HSE06": {"top": {"ionisation_energy": 8.23, "electron_affinity": 2.82}, "bottom": {"ionisation_energy": 8.24, "electron_affinity": 2.82}, "gap": 5.41}, "HSE06": {"top": {"ionisation_energy": 8.22, "electron_affinity": 2.9}, "bottom": {"ionisation_energy": 8.22, "electron_affinity": 2.9}, "gap": 5.32}}, "the_crystal's_edges": {"r²SCAN+rVV10": {"top": {"ionisation_energy": 7.38, "electron_affinity": 2.91}, "bottom": {"ionisation_energy": 7.39, "electron_affinity": 2.91}, "gap": 4.48}, "one-shot HSE06": {"top": {"ionisation_energy": 8.15, "electron_affinity": 2.44}, "bottom": {"ionisation_energy": 8.15, "electron_affinity": 2.45}, "gap": 5.71}, "HSE06": {"top": {"ionisation_energy": 8.15, "electron_affinity": 2.53}, "bottom": {"ionisation_energy": 8.15, "electron_affinity": 2.54}, "gap": 5.62}}}, "r²SCAN+rVV10_structure": {"about": "Coordinations are Hoppe's effective ones, with their weighted bond lengths. An anion's charge is Bader's, with its hydrogens'. A face's anions are those down to 1.2 Å under its outer layer of cations.", "space_group_within_0.05_A": "P2_1", "its_cut_leaves_two_like_faces": true, "the_crystal": {"coordination": 6.9, "bond_A": 2.141, "bader_charge_e": 2.67, "anions": ["8 O on 3 cations at 2.11 Å, -1.33 e", "8 O on 4 cations at 2.18 Å, -1.34 e"]}, "layers_of_cations_from_the_top": {"coordination": [5.3, 5.3], "bond_A": [2.068, 2.068], "bader_charge_e": [2.56, 2.56]}, "spacings_between_them_A": [2.15], "their_changes_from_the_crystal's_percent": [-7.0], "each_face's_anions_and_any_foreign_ones_inside": {"top": ["2 O on 2 cations at 1.96 Å, -1.21 e", "2 O on 4 cations at 2.19 Å, -1.35 e"], "bottom": ["2 O on 2 cations at 1.96 Å, -1.21 e", "2 O on 4 cations at 2.19 Å, -1.35 e"]}, "cell_A": [[5.063, 0.0, 0.0], [0.0, 5.238, 0.0], [0.0, 0.0, 18.2]], "fractional_positions": {"O": "0.5865 0.3499 0.6145; 0.0900 0.1695 0.6144; 0.0204 0.7417 0.5220; 0.5180 0.7658 0.5219; 0.9894 0.2657 0.4782; 0.4870 0.2418 0.4780; 0.4176 0.6698 0.3856; 0.9210 0.8498 0.3855", "Zr": "0.7637 0.0788 0.5615; 0.7437 0.5788 0.4385", "Hf": "0.2656 0.4353 0.5566; 0.2418 0.9353 0.4434"}}, "notes_on_the_results": {"doubts": ["Any faces with which it leaves its phase are passed over, so its faces needn't be those that it has at other thicknesses.", "No barrier towards the lower film was calculated, so this one may only rest on a shoulder on the way there."]}, "run_times": ["a crystal's r²SCAN+rVV10 relaxation in VASP, with steps from PET-MAD, 5 runs (12 to 24 atoms): 246 to 776 s each on 16 vCPUs (AMD EPYC, Intel Xeon).", "a search of the faces with the learned potential PET-MAD, 2 runs (12 atoms): 64 to 142 s each on 16 vCPUs (AMD EPYC).", "a film's r²SCAN+rVV10 relaxation in VASP, with steps from PET-MAD, 3 runs (12 atoms): 241 to 329 s each on 8 vCPUs (Intel Xeon).", "relaxations with the learned potential PET-MAD, 3 runs (12 atoms): 20 to 34 s each on 8 vCPUs (AMD EPYC, Intel Xeon).", "a film's single points in VASP, in r²SCAN+rVV10, r²SCAN, PBEsol and the LDA, with Bader's charges by critic2 (12 atoms): 233 s on 8 vCPUs (Intel Xeon).", "a film's one-shot HSE06 single point in VASP, after one in r²SCAN+rVV10 (12 atoms): 72 s on 16 vCPUs (Intel Xeon).", "a film's HSE06 single point in VASP, after one in r²SCAN+rVV10 (12 atoms): 252 s on 16 vCPUs (AMD EPYC).", "a crystal's single points in VASP, in r²SCAN+rVV10, r²SCAN, PBEsol and the LDA, with Bader's charges by critic2 (24 atoms): 262 s on 8 vCPUs (Intel Xeon).", "a crystal's one-shot HSE06 single point in VASP, after one in r²SCAN+rVV10, 2 runs (24 atoms): 183 to 281 s each on 16 vCPUs (AMD EPYC, Intel Xeon).", "a crystal's HSE06 single point in VASP, after one in r²SCAN+rVV10, 3 runs (12 to 24 atoms): 929 to 4,930 s each on 32 vCPUs (AMD EPYC).", "a crystal's single points in VASP, in r²SCAN+rVV10, r²SCAN, PBEsol and the LDA, with Bader's charges by critic2, 2 runs (12 to 24 atoms): 322 to 505 s each on 16 vCPUs (AMD EPYC).", "a crystal's one-shot HSE06 single point in VASP, after one in r²SCAN+rVV10 (12 atoms): 210 s on 8 vCPUs (AMD EPYC)."]}